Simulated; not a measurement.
{"formula": "Ba8IrPt3", "space_group": "R-3m", "property": "plasma frequency and Fermi velocity", "method": {"name": "r²SCAN+rVV10", "program": "The DFT code and BoltzTraP2 26.3.1", "known_error": "In our tests on 28 metals, its plasma frequencies missed the measured ones by 13% in the median and were mostly too high, most of all in the magnets Fe and FeSn, at 1.7 and 2.6 times the measured."}, "notes": ["BoltzTraP2 interpolated the bands from 344 irreducible k-points. The sums over the Fermi surface are at 300 K, without spin–orbit coupling. The plasma frequency is Drude's, unscreened. All electrons are taken to have one mean free path λ, which isn't calculated. Correlations that make electrons heavier are left out."], "values": {"plasma_frequency_eV": 2.57, "rms_fermi_velocity_1e5_m_per_s": 4.89, "resistivity_times_mean_free_path_1e-16_ohm_m2": 37.5, "lowest_plasma_frequency_eV": 2.39, "highest_plasma_frequency_eV": 2.65, "resistivity_times_mean_free_path_along_best_axis_1e-16_ohm_m2": 35.8, "resistivity_times_mean_free_path_along_worst_axis_1e-16_ohm_m2": 41.4}, "structure": {"cell": {"a": 9.096, "c": 21.957}, "sites": [["Ba", "6c", 0, 0, 0.2589], ["Ba", "18h", 0.1622, 0.8378, 0.0748], ["Ir", "3a", 0, 0, 0], ["Pt", "9e", 0.5, 0, 0]], "relaxed_in": "r²SCAN+rVV10", "starting_structure": "a calculated one from the Alexandria database"}, "ground_state": {"method": "r²SCAN+rVV10", "program": "dft", "energy_above_hull_meV_per_atom": 21, "magnetic_order": "none"}, "notes_on_the_results": {"notes": ["The plasma frequency is 2.65 eV in the ab plane and 2.39 along c, with a root mean square of 2.57. On their own k-mesh, these sums have 0.46 states per eV and atom at the Fermi level.", "The resistivity times λ is 35.8 × 10⁻¹⁶ Ω m² in the ab plane and 41.4 along c, with a harmonic mean of 37.5."]}, "run_times": {"this_property": ["r²SCAN+rVV10 single point with band energies, 7 runs (12 atoms, 108 k-points): from 10 s (bands at 19 k-points) to 40 s (bands at 320 k-points) on 16 vCPUs (AMD EPYC), summing to 3.3 min.", "BoltzTraP2, band interpolation and Boltzmann transport, 4 runs (12 atoms): from 2 s (6 bands, 49 irreducible k-points) to 3 s (6 bands, 344 irreducible k-points) on 4 vCPUs (Intel Xeon), summing to 10 s.", "Together these used 53 vCPU-minutes."]}}